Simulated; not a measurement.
{"formula": "Zr3Au2Zn9", "space_group": "Immm", "property": "optical response and colour of a metal", "method": {"name": "r²SCAN", "program": "dft", "known_error": "In our tests on 21 metals, its reflectance near 633 nm missed the measured one by 4 percentage points in the median, but by 19 to 28 in copper, TiN and AuAl₂, and in an earlier test by 38 in VN."}, "notes": ["The spectrum is that of independent particles, without local fields or spin–orbit coupling. The free electrons' damping isn't calculated, but taken as 0.1 eV. The transitions between bands are smeared by 0.1 eV, and their lifetimes, which would smooth peaks and dips, are left out.", "A reflectance is a flat surface's at normal incidence, and the colour is that of its mirror reflection in daylight. They and ε are means over polarisations. The film is free-standing and has that mean ε, and the sunlight is AM1.5G. The sphere is far smaller than the wavelength, and a value for a range is a mean over photon energy.", "The lowest plasmon is taken as the first energy at which ε₁ rises through zero with an ε₂ under 2, or under 5 if that zero is sharp. The strongest peak of energy loss can lie far higher. Over 8 eV ε₁ often grazes zero, so the plasmon can be many eV wide, and another zero could have counted. Its energy hasn't been tested against measurement."], "structure": {"cell": {"a": 4.195, "b": 8.882, "c": 12.256}, "sites": [["Zr", "2a", 0, 0, 0], ["Zr", "4i", 0, 0, 0.2901], ["Au", "4h", 0, 0.1751, 0.5], ["Zn", "2d", 0.5, 0, 0.5], ["Zn", "8l", 0, 0.2788, 0.143], ["Zn", "8l", 0, 0.3667, 0.3427]], "relaxed_in": "r²SCAN", "starting_structure": "a calculated one from the Alexandria database"}, "values": {"unscreened_plasma_energy_of_free_electrons_eV": 3.34, "least_unscreened_plasma_energy_over_polarisations_eV": 2.87, "polarisation_of_plasmon_and_onset": "along a", "lowest_plasmon_eV": 13.74, "interband_onset_eV": null, "reflectance_percent": {"450 nm": 45, "550 nm": 54, "633 nm": 57, "650 nm": 57}, "permittivity_at_633_nm": {"ε1": -3.4, "ε2": 20}, "interband_ε2": {"0.5 eV": 76, "0.75 eV": 50, "1 eV": 40, "1.25 eV": 37, "1.5 eV": 24, "2 eV": 19, "3 eV": 11, "5 eV": 12}, "plasmonic_quality_−ε1/ε2_at_633_nm": 0.17, "colour_CIELAB": {"L*": 78, "a*": 0, "b*": 8, "C*": 8}, "sunlight_absorbed_by_an_opaque_piece_percent": 41, "daylight_through_a_10_nm_film_percent": 27, "width_of_hyperbolic_range_eV": 0.0, "absorption_of_a_small_sphere_in_water_um2_per_um3": {"400 to 700 nm": 18, "700 to 1350 nm": 5.0}, "mean_interband_ε2_from_800_to_2500_nm": 44}, "ground_state": {"method": "r²SCAN", "program": "dft", "energy_above_hull_meV_per_atom": 25, "magnetic_order": "none"}, "notes_on_the_results": {"notes": ["The free electrons' plasma energy is 3.34 eV (3.9 along a, 2.9 along b and 3.1 along c). The plasmon is given for light polarised along a, where the crystal conducts best. That polarisation's ε₁ first rises through zero at 2.24 eV, but with an ε₂ of 11 that is too damped to count as a plasmon. The lowest zero that is sharp, or has little loss, is the plasmon at 13.74 eV.", "Up to 8 eV, the mean ε₂ of the transitions between bands has a local peak of 14 at 4.0 eV. For light polarised along a, the ε₂ of the transitions between bands is already over 1 at 0.3 eV, the lowest energy that is looked at, so no onset is given. A clear window, in which it stays under 1 just above the plasmon, is looked for only where the plasmon lies under 5 eV.", "At 633 nm, depending on the polarisation, it reflects 54% along a, 60% along b and 57% along c, a contrast of 7 points by the unrounded values.", "The absorption of a small sphere of it in water has no strong, clear peak between 0.5 and 5 eV, but rises to 44 μm² per μm³ by 5 eV. The sphere's plasmon needs ε₁ near −3.5 and a small ε₂.", "From 2.24 eV to 3.84 eV, ε₁ is negative for one polarisation and positive for another, and that is the widest of several such stretches. But to count as hyperbolic it has to be larger in size than ε₂ in both, and no such range is 0.05 eV wide. Within that stretch it comes nearest at 2.76 eV, where ε is 4.2 + 10i along a, −5.3 + 13i along b and −0.75 + 8.0i along c."]}, "run_times": {"this_property": ["r²SCAN single point with independent-particle optics (14 atoms, 288 k-points, 144-point k-mesh for the optics, 177 bands, k·p interpolation between the k-points): 2.9 min on 4 vCPUs (AMD EPYC)."]}}